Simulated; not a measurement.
{"material": "amorphous SiO₂/largely crystalline HfO₂ with an oxide layer of 75% V and 25% Tc", "family": "dipole layers between amorphous silica and largely crystalline hafnia", "design": {"dopant": "Tc", "codopant": "V", "share": 75}, "added_cations_1e14_per_cm2": {"Tc": 1.81, "V": 5.44}, "method": "Learned potentials made this structure. NEP89 quenched the two films, and PET-MAD relaxed them, and then, with every mass set to 25 u, melted the middle of the stack at 5000 K, held it at 3200 K for 4.5 ps, cooled it to 1400 K in 9 ps and then to 100 K, and relaxed it. r²SCAN at 500 eV (PAW, Γ point, dipole correction) then relaxed it for up to 12 steps, towards 0.12 eV/Å. Atoms tagged 0 stayed where the potentials put them, and those tagged 2 moved as one body. The undoped stacks' and crystalline oxides' values were calculated beforehand in the DFT code, with the same PAW files. A threshold shift is the vacuum step of a blank, which is the same stack with a layer of HfO₂, less this stack's. In trials with Tc alone, no chain of bonds joined the silica to the hafnia in 8 of 11 cells. The shift of such a cell is that of two separate faces with the oxide between them, and not of a bonded gate stack.", "check_against_measurements": "This method missed its check: for six elements, differences between mean shifts were 0.32 V off, where 0.25 was allowed and predicting no change gives 0.44. That supports a large change's direction, and not its size. The other quantities are unchecked. No measured shift was compared for Tc. No measured shift was compared for V.", "limits": "There is no silicon channel, gate metal or fixed charge, and the layer was put at the interface by hand. The potentials have no explicit long-range electrostatics. PET-MAD's energies favour large dipoles more than r²SCAN's do, so it probably exaggerates differences between layers. The slab's free faces can set its gap. The melt's height is fixed by an assumed volume for each oxide, which the added thickness mostly repeats.", "note": "This is one small glass. Its step scatters from glass to glass by 0.6 to 1.2 V, depending on the layer, so only the mean of many is a prediction. A state's shares are as the DFT code divides it among the atoms, and another division would give other shares.", "zero_of_the_shifts": "The blank only adds HfO₂ to HfO₂, which should shift nothing, yet its vacuum step lies 0.26 ± 0.05 V from that of the stack with no layer, for an unknown cause. So the zero of these shifts is unsure by about that much, and those from the blank were mostly more negative than the measured ones. This layer's mean shift is negative from the blank and positive from the stack with no layer, so the calculation doesn't show which way it moves a threshold.", "r2SCAN": {"vacuum_step_hafnia_less_silica_eV": -0.045, "slab_gap_eV": 1.141, "highest_filled_state_shares": {"O": 0.95, "Si": 0.0, "Hf": 0.05, "V": 0.0, "Tc": 0.0}, "lowest_empty_state_shares": {"O": 0.25, "Si": 0.0, "Hf": 0.02, "V": 0.73, "Tc": 0.0}, "threshold_shift_V": -1.809, "largest_force_left_eV_per_angstrom": 0.108, "dopants": {"Tc": {"effective_coordination_number": 3.83, "oxygen_bond_angstrom": 1.706, "share_of_its_oxygens_on_Si": 0.12, "share_of_its_oxygens_on_Hf": 0.25}, "V": {"effective_coordination_number": 3.98, "oxygen_bond_angstrom": 1.727, "share_of_its_oxygens_on_Si": 0.09, "share_of_its_oxygens_on_Hf": 0.78}}, "Si_O_Si_bridges": 46, "oxygens_on_one_Si": 4, "O_O_bonds": 0}, "structure_from_the_learned_potentials": {"cell_angstrom": [10.5, 10.5, 31.0], "elements": "O O O O O O O O O O Si O O Si O Si O Si Si Si O O Si O Si Si O O O O O O O O O Si Si Si Si O O O O Si Si Si Si O O O O O O Si O Si Si Si O Si Si O O O Si O O O O O O O Hf O O Hf O O O Hf Hf O Hf O Hf Hf Hf Hf O Hf O O Hf O O O Hf Hf Hf O O O O O O O O O O O O Hf Hf O Hf Hf O O O Hf O O Hf O O O O O Hf O O O O O O Hf O O Hf O O O O Hf O O O O O V O V O O O O V V V O O O O Tc O Tc V O O O O O O O", "tags": "000000101001100110010111001110000001011111110011010100101011101010111111111211222211112211212122112222211112221211221211111121212122122122112222111111111111111111111111111111", "positions_angstrom": [[5.554, 1.892, 6.457], [6.562, 4.452, 5.949], [10.26, 9.547, 7.895], [0.335, 1.472, 9.013], [4.855, 10.169, 7.822], [3.696, 0.195, 5.481], [10.072, 3.638, 11.72], [0.95, 10.071, 5.568], [5.828, 9.93, 16.289], [6.982, 8.707, 7.923], [5.445, 3.518, 6.752], [3.331, 6.716, 13.763], [4.41, 2.091, 12.144], [2.313, 3.588, 6.385], [0.058, 5.784, 8.16], [3.438, 7.56, 9.83], [2.091, 3.162, 12.018], [0.138, 5.9, 6.546], [1.889, 1.726, 8.617], [4.378, 6.892, 12.589], [4.656, 7.613, 8.727], [2.025, 7.168, 9.153], [1.984, 6.002, 14.271], [8.017, 3.704, 9.855], [2.177, 0.62, 5.941], [10.296, 10.442, 9.223], [7.769, 4.576, 12.255], [2.34, 0.474, 12.09], [8.351, 1.811, 11.781], [8.821, 9.131, 5.864], [3.919, 3.954, 6.294], [5.776, 3.847, 8.341], [0.394, 7.495, 6.196], [2.238, 0.575, 7.55], [6.264, 9.827, 5.681], [6.376, 8.748, 11.691], [7.304, 8.705, 6.309], [2.908, 1.878, 11.506], [0.68, 6.348, 9.582], [1.137, 5.416, 13.008], [8.821, 0.051, 9.907], [6.267, 5.57, 10.327], [3.283, 9.051, 10.485], [1.003, 4.339, 11.809], [7.601, 5.665, 6.392], [6.919, 4.729, 9.145], [8.495, 0.201, 11.51], [1.375, 8.472, 12.301], [7.612, 5.646, 8.014], [3.747, 6.604, 11.11], [9.173, 5.46, 5.945], [9.633, 7.439, 13.422], [2.057, 3.175, 7.933], [10.387, 9.056, 6.352], [0.897, 9.801, 10.174], [5.102, 0.3, 6.338], [6.817, 5.82, 11.834], [5.566, 8.991, 8.687], [1.217, 5.058, 10.388], [2.009, 9.599, 11.311], [8.527, 3.394, 11.381], [7.103, 7.134, 5.854], [5.558, 5.805, 12.842], [1.957, 2.213, 5.519], [10.268, 8.156, 12.08], [1.336, 4.87, 6.035], [5.951, 9.247, 10.213], [5.067, 8.378, 12.581], [1.027, 0.139, 16.327], [10.233, 7.228, 10.669], [2.888, 1.729, 9.899], [7.326, 7.394, 11.751], [3.23, 4.136, 16.816], [9.692, 8.931, 15.966], [8.511, 6.882, 21.946], [1.387, 7.198, 23.987], [4.62, 1.736, 21.772], [7.008, 6.227, 17.319], [8.386, 5.832, 25.462], [10.137, 4.533, 25.091], [4.889, 1.949, 23.99], [4.889, 5.829, 25.459], [9.989, 5.525, 21.322], [8.755, 1.785, 21.868], [1.612, 3.178, 19.974], [9.984, 10.239, 17.736], [6.635, 9.782, 25.089], [6.639, 4.536, 25.09], [8.722, 9.524, 21.477], [3.06, 0.524, 21.404], [6.635, 8.309, 23.697], [8.468, 8.841, 18.464], [1.386, 1.947, 23.991], [1.27, 7.038, 21.802], [1.385, 8.638, 25.512], [8.385, 0.58, 25.466], [8.763, 6.867, 18.227], [10.118, 0.36, 21.431], [10.135, 9.783, 25.09], [3.138, 3.059, 23.705], [10.137, 3.059, 23.703], [8.384, 8.639, 25.509], [4.89, 3.389, 25.516], [2.196, 4.834, 15.316], [4.152, 9.309, 21.111], [2.813, 7.3, 19.835], [10.442, 6.815, 19.647], [4.883, 0.58, 25.461], [10.137, 8.309, 23.7], [3.137, 8.31, 23.699], [1.341, 4.56, 21.481], [8.386, 7.197, 23.984], [2.975, 5.767, 21.38], [8.162, 5.747, 19.695], [4.886, 7.198, 23.985], [3.138, 4.533, 25.092], [9.219, 0.591, 19.491], [1.387, 5.828, 25.46], [3.298, 10.037, 17.611], [6.888, 5.812, 21.356], [1.332, 9.605, 21.003], [4.545, 3.336, 14.922], [7.531, 9.991, 20.012], [9.485, 6.364, 16.336], [8.388, 3.39, 25.516], [10.092, 3.65, 20.011], [10.134, 5.78, 23.504], [6.316, 3.962, 20.561], [8.387, 1.946, 23.991], [4.826, 6.738, 21.806], [1.386, 3.387, 25.519], [3.129, 0.531, 23.505], [2.026, 4.186, 18.318], [3.137, 5.782, 23.505], [10.132, 0.531, 23.506], [5.018, 2.559, 19.888], [4.886, 8.637, 25.513], [6.634, 0.531, 23.505], [8.181, 2.991, 20.407], [1.367, 1.684, 21.735], [1.384, 0.579, 25.464], [6.638, 5.781, 23.502], [6.639, 3.06, 23.702], [3.135, 9.784, 25.09], [5.047, 4.002, 18.033], [6.62, 8.196, 20.933], [10.213, 3.491, 16.617], [5.328, 1.402, 18.055], [6.757, 1.365, 20.136], [1.267, 8.038, 20.043], [3.57, 4.079, 20.502], [10.021, 7.511, 15.189], [0.812, 8.877, 18.602], [3.994, 0.674, 14.557], [5.688, 9.25, 18.98], [8.79, 1.068, 16.643], [5.49, 5.691, 17.892], [2.12, 0.832, 17.362], [5.07, 8.119, 20.344], [2.836, 2.163, 16.628], [4.241, 6.088, 16.878], [1.217, 7.235, 15.054], [7.746, 3.484, 15.476], [4.871, 1.955, 13.948], [0.903, 1.245, 18.55], [8.672, 2.838, 16.714], [5.056, 10.3, 17.628], [3.126, 1.617, 19.686], [7.154, 10.069, 12.172], [5.319, 6.465, 19.441], [6.489, 1.586, 14.064], [9.614, 9.666, 12.118], [8.369, 4.391, 21.867], [7.949, 3.237, 18.244]]}, "structure_after_r2SCAN": {"cell_angstrom": [10.5, 10.5, 31.0], "elements": "O O O O O O O O O O Si O O Si O Si O Si Si Si O O Si O Si Si O O O O O O O O O Si Si Si Si O O O O Si Si Si Si O O O O O O Si O Si Si Si O Si Si O O O Si O O O O O O O Hf O O Hf O O O Hf Hf O Hf O Hf Hf Hf Hf O Hf O O Hf O O O Hf Hf Hf O O O O O O O O O O O O Hf Hf O Hf Hf O O O Hf O O Hf O O O O O Hf O O O O O O Hf O O Hf O O O O Hf O O O O O V O V O O O O V V V O O O O Tc O Tc V O O O O O O O", "tags": "000000101001100110010111001110000001011111110011010100101011101010111111111211222211112211212122112222211112221211221211111121212122122122112222111111111111111111111111111111", "positions_angstrom": [[5.554, 1.892, 6.457], [6.562, 4.452, 5.949], [10.26, 9.547, 7.895], [0.335, 1.472, 9.013], [4.855, 10.169, 7.822], [3.696, 0.195, 5.481], [10.092, 3.624, 11.689], [0.95, 10.071, 5.568], [5.861, 9.643, 16.042], [6.982, 8.707, 7.923], [5.445, 3.518, 6.752], [3.359, 6.683, 13.752], [4.438, 2.005, 12.1], [2.313, 3.588, 6.385], [0.058, 5.784, 8.16], [3.448, 7.551, 9.835], [2.122, 3.138, 11.981], [0.138, 5.9, 6.546], [1.889, 1.726, 8.617], [4.403, 6.872, 12.585], [4.656, 7.613, 8.727], [2.044, 7.155, 9.146], [2.034, 5.918, 14.23], [8.02, 3.697, 9.841], [2.177, 0.62, 5.941], [10.296, 10.442, 9.223], [7.786, 4.554, 12.236], [2.311, 0.459, 12.077], [8.379, 1.793, 11.767], [8.821, 9.131, 5.864], [3.919, 3.954, 6.294], [5.776, 3.847, 8.341], [0.394, 7.495, 6.196], [2.238, 0.575, 7.55], [6.264, 9.827, 5.681], [6.392, 8.727, 11.68], [7.304, 8.705, 6.309], [2.915, 1.84, 11.482], [0.704, 6.33, 9.564], [1.182, 5.397, 12.943], [8.824, 0.034, 9.903], [6.265, 5.557, 10.328], [3.289, 9.042, 10.487], [1.032, 4.311, 11.766], [7.601, 5.665, 6.392], [6.919, 4.729, 9.145], [8.51, 0.178, 11.507], [1.371, 8.436, 12.265], [7.612, 5.646, 8.014], [3.764, 6.592, 11.106], [9.173, 5.46, 5.945], [9.638, 7.297, 13.297], [2.057, 3.175, 7.933], [10.387, 9.056, 6.352], [0.904, 9.788, 10.154], [5.102, 0.3, 6.338], [6.836, 5.803, 11.829], [5.566, 8.991, 8.687], [1.24, 5.026, 10.344], [2.003, 9.577, 11.299], [8.547, 3.378, 11.362], [7.103, 7.134, 5.854], [5.581, 5.784, 12.833], [1.957, 2.213, 5.519], [10.273, 8.111, 12.026], [1.336, 4.87, 6.035], [5.957, 9.243, 10.211], [5.089, 8.357, 12.574], [1.03, -0.138, 16.098], [10.24, 7.206, 10.612], [2.905, 1.7, 9.878], [7.34, 7.376, 11.724], [3.239, 3.903, 16.698], [9.628, 8.672, 15.848], [8.566, 6.548, 21.714], [1.452, 6.849, 23.77], [4.687, 1.396, 21.553], [7.076, 5.931, 17.081], [8.452, 5.483, 25.246], [10.202, 4.184, 24.875], [4.954, 1.6, 23.773], [4.954, 5.48, 25.242], [10.049, 5.191, 21.123], [8.825, 1.454, 21.656], [1.665, 2.856, 19.807], [10.038, 9.954, 17.578], [6.7, 9.433, 24.872], [6.705, 4.187, 24.873], [8.769, 9.198, 21.258], [3.124, 0.2, 21.189], [6.701, 7.96, 23.48], [8.505, 8.536, 18.303], [1.451, 1.598, 23.774], [1.324, 6.715, 21.566], [1.451, 8.289, 25.295], [8.45, 0.231, 25.25], [8.83, 6.57, 18.041], [10.168, 0.012, 21.242], [10.2, 9.434, 24.873], [3.203, 2.71, 23.489], [10.202, 2.71, 23.487], [8.449, 8.29, 25.292], [4.956, 3.04, 25.299], [2.243, 4.697, 15.202], [4.181, 8.973, 20.917], [2.873, 6.982, 19.605], [10.503, 6.472, 19.432], [4.949, 0.231, 25.245], [10.202, 7.96, 23.483], [3.202, 7.961, 23.483], [1.4, 4.232, 21.3], [8.452, 6.848, 23.768], [3.033, 5.438, 21.169], [8.178, 5.447, 19.458], [4.951, 6.849, 23.768], [3.203, 4.184, 24.875], [9.272, 0.301, 19.3], [1.453, 5.479, 25.243], [3.313, 9.764, 17.345], [6.946, 5.468, 21.143], [1.387, 9.262, 20.782], [4.633, 3.17, 14.845], [7.574, 9.667, 19.81], [9.532, 6.067, 16.137], [8.453, 3.041, 25.3], [10.15, 3.338, 19.798], [10.199, 5.431, 23.287], [6.381, 3.637, 20.327], [8.452, 1.598, 23.775], [4.882, 6.403, 21.575], [1.451, 3.038, 25.302], [3.194, 0.182, 23.288], [2.037, 3.94, 18.178], [3.202, 5.433, 23.289], [10.198, 0.182, 23.29], [5.084, 2.231, 19.685], [4.952, 8.288, 25.296], [6.699, 0.182, 23.289], [8.256, 2.651, 20.194], [1.422, 1.35, 21.515], [1.449, 0.23, 25.247], [6.704, 5.432, 23.285], [6.705, 2.711, 23.486], [3.2, 9.436, 24.873], [5.061, 3.7, 17.832], [6.653, 7.926, 20.754], [10.297, 3.153, 16.418], [5.376, 1.07, 17.827], [6.82, 1.047, 19.898], [1.325, 7.704, 19.831], [3.628, 3.756, 20.314], [10.018, 7.289, 15.057], [0.837, 8.555, 18.387], [4.007, 0.515, 14.465], [5.698, 8.923, 18.756], [8.819, 0.783, 16.45], [5.576, 5.384, 17.679], [2.148, 0.563, 17.112], [5.122, 7.804, 20.145], [2.819, 1.94, 16.401], [4.318, 5.822, 16.691], [1.229, 7.13, 15.0], [7.838, 3.206, 15.246], [4.92, 1.779, 13.883], [0.965, 0.929, 18.345], [8.735, 2.55, 16.5], [5.081, 9.98, 17.39], [3.187, 1.295, 19.478], [7.169, 10.047, 12.159], [5.412, 6.168, 19.22], [6.527, 1.372, 13.987], [9.618, 9.621, 12.103], [8.423, 4.06, 21.637], [8.003, 2.967, 18.018]]}, "run_times": ["melt and quench of 2 cells with the learned potential PET-MAD, 64 runs (174 atoms): 2,580 to 5,944 s each on 4 vCPUs (AMD EPYC, Intel Xeon).", "r²SCAN relaxation, 127 runs (174 atoms): 127 to 1,290 s each on 16 vCPUs (AMD EPYC, Intel Xeon).", "HSE06 single point, 4 runs (174 atoms): 1,443 to 2,003 s each on 16 vCPUs (Intel Xeon)."]}